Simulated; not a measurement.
{"formula": "Hf3Pt12Zn", "space_group": "P4/mmm", "property": "Bader charges", "method": {"name": "r²SCAN, with Bader's analysis of the density", "program": "our DFT code", "known_error": "In our tests on over 100 crystals, our DFT code's and VASP's mean charges of an element differed by 0.01 e in the median, and by about 0.3 e at most, in perchlorates, where our DFT code's match a calculation with all the electrons."}, "notes": ["Sites are numbered by element in the order of the structure's list, and are given only where an element's atoms differ by 0.05 e or more.", "A Bader charge is not an oxidation state: in a salt it's usually smaller, and in an alloy it also counts how the atoms share the space.", "Our own script averages the atoms' charges, and gives any maximum of the density on a bond between two like atoms of a non-metal or metalloid to those atoms.", "Electrons between the atoms, as in an electride, count as an atom's unless the density has a maximum there.", "The values leave out spin–orbit coupling."], "values": {"mean_charges_e": {"Hf": 2.0, "Pt": -0.56, "Zn": 0.76}, "charges_of_unlike_sites_e": {"Pt1": -0.67, "Pt2": -0.29, "Pt3": -0.64, "Pt4": -0.64, "Pt5": -0.49}, "mean_basin_volumes_Å3": {"Hf": 11.3, "Pt": 17.3, "Zn": 10.2}}, "structure": {"cell": {"a": 3.989, "c": 15.84}, "sites": [["Hf", "1a", 0, 0, 0], ["Hf", "2g", 0, 0, 0.2572], ["Pt", "1c", 0.5, 0.5, 0], ["Pt", "1d", 0.5, 0.5, 0.5], ["Pt", "2h", 0.5, 0.5, 0.2522], ["Pt", "4i", 0, 0.5, 0.1265], ["Pt", "4i", 0, 0.5, 0.3786], ["Zn", "1b", 0, 0, 0.5]], "relaxed_in": "r²SCAN", "starting_structure": "a calculated one from the Alexandria database"}, "ground_state": {"method": "r²SCAN", "program": "our DFT code", "energy_above_hull_meV_per_atom": 0, "magnetic_order": "none"}, "run_times": {"this_property": ["Our DFT code, r²SCAN single point with Bader charges (16 atoms, 864 k-points): 66 s on 16 vCPUs (Intel Xeon)."]}}